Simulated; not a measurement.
{"formula": "KDyMo2O8", "space_group": "Pbcn", "property": "effective masses", "method": {"name": "r²SCAN without spin–orbit coupling or phonons, as the bare bands' conductivity masses, averaged over each edge's carriers at 300 K", "program": "Our DFT code and BoltzTraP2 26.3.1"}, "notes": ["A carrier's mass is the harmonic mean over directions.", "The distance to the next band is the least at one k-point, among the states within 0.1 eV of the edge.", "Real 4f levels, which are left out, can lie within the gap, and then take the place of a band edge.", "Values are capped at 50 mₑ. A heavier mass is only rough, and the interpolation's noise can make it far too light.", "The remaining notes are on the crystal's structure and ground state.", "Dy is calculated as trivalent, with its 4f electrons held in the core, so their moment and levels are left out. Its PAW file is pslibrary's, regenerated with an added f projector that was set by agreement with VASP.", "The gap in r²SCAN is usually too narrow, but the 4f levels that are left out, above all Pr's and Tb's, can really lie inside a wide gap, and make the real one narrower still."], "caution": "Some of these results are doubtful; see the notes after them.", "values": {"electron_mass_mₑ": 3.8, "electron_masses_by_direction_mₑ": {"along c": 2.5, "along a": 3.2, "along b": 16}, "electron_density_of_states_mass_mₑ": 3.7, "effective_density_of_conduction_states_at_300_K_per_cm3": 1.8e+20, "conduction_bottom_at": "Γ", "distance_to_the_next_conduction_band_eV": 0.0, "hole_mass_mₑ": 3.8, "hole_masses_by_direction_mₑ": {"along c": 2.1, "along a": 3.0, "along b": "over 50"}, "hole_density_of_states_mass_mₑ": 7.1, "effective_density_of_valence_states_at_300_K_per_cm3": 4.7e+20, "valence_top_at": "Γ", "distance_to_the_next_valence_band_eV": 0.0}, "structure": {"cell": {"a": 5.066, "b": 18.485, "c": 7.926}, "sites": [["K", "4c", 0, 0.2263, 0.25], ["Dy", "4c", 0, 0.9957, 0.25], ["Mo", "8d", 0.0204, 0.3992, 0.511], ["O", "8d", 0.107, 0.3128, 0.9829], ["O", "8d", 0.2315, 0.4023, 0.3337], ["O", "8d", 0.2408, 0.4069, 0.6861], ["O", "8d", 0.2506, 0.4654, 0.0029]], "relaxed_in": "r²SCAN", "starting_structure": "a measured one from the Crystallography Open Database"}, "ground_state": {"method": "r²SCAN", "program": "our DFT code", "energy_above_hull_meV_per_atom": 0, "magnetic_order_without_4f_moments": "none"}, "notes_on_the_results": {"notes": ["Holes, whose edge lies at Γ: 2.15 mₑ along c, 3.01 along a and 430 along b, with a harmonic mean of 3.75. Their density-of-states mass, with all bands and valleys, is 7.10 mₑ. At the edge's own wavevector, the next band lies 0.01 eV lower. Among the states within 0.1 eV of the edge, that vertical distance falls to zero."], "on_the_method": {"known_error": "We have no test on bands as narrow as its electrons' and holes', whose masses depend strongly on the functional, and whose real carriers often hop as small polarons."}}, "run_times": {"this_property": ["Our DFT code, r²SCAN single point with band energies, 5 runs (48 atoms, 18 k-points): from 20 s (bands at 24 k-points) to 3.4 min (bands at 320 k-points) on 16 vCPUs (AMD EPYC), summing to 9.2 min.", "BoltzTraP2, band interpolation and Boltzmann transport (48 atoms, 26 bands, 310 irreducible k-points): 6 s on 4 vCPUs (AMD EPYC).", "Together these used 2.5 vCPU-hours."]}}